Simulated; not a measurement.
{"formula": "HgCdTe2", "space_group": "Cm", "property": "Pockels effect", "method": {"name": "r²SCAN perturbation theory for χ⁽²⁾, the Raman tensors and the Born charges, and r²SCAN+rVV10 finite displacements for the vibrations at Γ, in a clamped cell at 0 K and at low optical frequency", "program": "The DFT code, with our own scripts for combining those by Veithen, Gonze and Ghosez's formula", "known_error": "The error of these figures isn't known, since our tests against measurement counted no such run."}, "notes": ["A direction in square brackets is a lattice vector's.", "If spin–orbit coupling, which this response leaves out, makes the real gap narrower than r²SCAN's is without it, the electrons' response is probably larger, and if it closes or inverts the gap these values don't hold.", "The remaining notes are on the crystal's structure and ground state.", "The ground state's two gaps alone don't show whether spin–orbit coupling has inverted the bands.", "With spin–orbit coupling a gap in r²SCAN+rVV10 is usually too narrow, unless the bands are inverted, so it needn't be nearer the real one than the gap without."], "caution": "Some of these results are doubtful; see the notes after them.", "structure": {"cell": {"a": 17.09, "b": 4.605, "c": 7.965, "beta": 117.7}, "sites": [["Hg", "2a", 0, 0, 0], ["Hg", "2a", 0.25, 0, 0.5845], ["Cd", "2a", 0.4999, 0, 0.4989], ["Cd", "2a", 0.7499, 0, 0.0842], ["Te", "2a", 0.1871, 0, 0.1875], ["Te", "2a", 0.437, 0, 0.77], ["Te", "2a", 0.6866, 0, 0.688], ["Te", "2a", 0.9367, 0, 0.271]], "relaxed_in": "r²SCAN+rVV10", "starting_structure": "a calculated one from the Alexandria database"}, "values": {"largest_r_pm_per_V": null, "largest_n3r_pm_per_V": null, "largest_n3r_over_the_permittivity_along_the_field_pm_per_V": null}, "ground_state": {"method": "r²SCAN+rVV10", "program": "dft", "energy_above_hull_meV_per_atom": 9, "magnetic_order": "none"}, "notes_on_the_results": {"notes": ["This run failed a check, so its figures are only in these notes, as calculated, and aren't given as values. In r²SCAN+rVV10 the least direct gap is only 0.32 eV, under our limit of 0.7 eV, below which a response of third order depends strongly on the gap, and may not be converged.", "The electrons' response keeps r²SCAN's own gap, which is about 0.3 eV on its k-mesh, though a mesh can miss the band edges. The cell is clamped, as above its acoustic resonances, so the part that a piezoelectric strain adds is left out.", "r in pm/V, with its electrons' and its ions' parts in brackets, and x along a, y along b and z normal to both: r₁₁ = −10.4 (−8.20, −2.17), r₁₃ = −8.90 (−7.06, −1.84), r₅₁ = −8.49 (−6.91, −1.59), r₆₂ = +3.27 (+2.72, +0.55), r₅₃ = −2.81 (−1.89, −0.92), r₂₁ = +2.69 (+2.65, +0.05), and the other independent entries are smaller.", "The largest coefficient for any polarisation of the light and direction of the field is 17.9 pm/V, for light polarised along [101] and a field at θ = 61° from z and φ = 0° from x. The clamped permittivity along that field is 15.6.", "Of that coefficient, taken as positive, the electrons give +14.2 pm/V and the ions +3.76. The ions' largest parts come from the vibrations at 23 cm⁻¹ (+1.69 pm/V, with its kinetic energy 37% on Hg, 32% on Te and 31% on Cd) and 117 cm⁻¹ (+0.97 pm/V, with 66% on Te and 28% on Hg).", "The electrons' refractive index n at low frequency is 3.151 for light polarised at θ = 68° from z and φ = 180° from x; 3.185 at θ = 22° from z and φ = 0° from x; 3.202 along b (x lies along a, and z is normal to a and b). A field E changes the refractive index n by −n³rE/2.", "The product n³r reaches 572 pm/V, for about the same light and field as r.", "The ratio of n³r to the clamped permittivity along the field reaches 36.7 pm/V, for about the same light and field as r.", "The remaining notes are on the crystal's structure and ground state.", "Another structure of this formula, one from the Materials Project in space group R3m, lies 5 meV per atom below the crystal.", "In r²SCAN+rVV10, a gap as narrow as this crystal's is often half the real one, or less."]}, "run_times": {"this_property": ["r²SCAN DFPT Raman tensors and χ⁽²⁾ with their ground state (8 atoms, 75 k-points, 486-point k-mesh for the density and further k-points of its own for the field's response): 32 min on 16 vCPUs (AMD EPYC).", "r²SCAN+rVV10 finite-difference Γ-point phonons with their ground state (8 atoms, 135 k-points): 3.3 min on 16 vCPUs (AMD EPYC).", "r²SCAN DFPT permittivity and Born charges with their ground state (8 atoms, 135 k-points, 675-point k-mesh for the density and further k-points of its own for the field's response): 2.4 min on 16 vCPUs (AMD EPYC).", "Together these used 10 vCPU-hours."]}}